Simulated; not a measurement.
{"formula": "Ti2FePdSb2", "space_group": "I-42d", "property": "magnetic ground state among collinear orders", "method": {"name": "r²SCAN", "program": "dft", "known_error": "On insulators without a U in our tests, it told rightly whether a magnet has a net moment or is an antiferromagnet in 124 of 135, missed measured ordered moments by 0.4 μB on average, and gave an order to 9 of 22 that really have none. Its competing phases and elements may have used one too. Put on one zero, their energies agreed within 0.13 meV per atom in nine of ten, but about one magnetic run in fifty ended in another state."}, "notes": ["The moments are spins alone, and a site's is that within a sphere whose radius is about 0.4 of its atom's shortest bond.", "The values with spin–orbit coupling rest on a further run, with no atom moved and the spins started along c. All the others leave it out.", "r²SCAN's large moments can open a gap in a chalcogenide or pnictide of Fe, Co or Ni that is really a metal, as FeSe is, though a real gap may also be over twice as wide."], "caution": "Some of these results are doubtful; see the notes after them.", "structure": {"cell": {"a": 6.061, "c": 11.979}, "sites": [["Ti", "8d", 0.2342, 0.25, 0.125], ["Fe", "4a", 0, 0, 0], ["Pd", "4b", 0, 0, 0.5], ["Sb", "8d", 0.7635, 0.25, 0.125]], "relaxed_in": "r²SCAN", "starting_structure": "a calculated one from the Open Quantum Materials Database"}, "values": {"magnetic_order": "ferrimagnetic", "kind_of_order_is_decided_in_this_method": true, "net_moment_μB_per_formula_unit": 0.0, "site_moments_μB": {"Ti": -0.43, "Fe": 1.11}, "with_spin_orbit": {"sizes_of_spin_moments_μB": {"Ti": 0.43, "Fe": 1.11}}, "without_it_on_the_same_k_points": {"sizes_of_spin_moments_μB": {"Ti": 0.43, "Fe": 1.11}}, "list_of_orders": [{"order": "the ground state's order (spins opposed in all of the Fe–Ti pairs at 2.56 Å and none of the Fe–Fe pairs at 4.26 Å)", "energy_meV_per_magnetic_atom": 0}, {"order": "spins opposed in all of the Fe–Ti pairs at 2.56 Å and half of the Fe–Fe pairs at 4.26 Å (0.4 μB on only half of the Ti)", "energy_meV_per_magnetic_atom": 2.7}, {"order": "spins opposed in all of the Fe–Ti pairs at 2.56 Å and 1/4 of the Fe–Fe pairs at 4.26 Å (0.4 μB on only 3/4 of the Ti)", "energy_meV_per_magnetic_atom": 4.2}]}, "ground_state": {"method": "r²SCAN", "program": "dft", "energy_above_hull_meV_per_atom": 0}, "notes_on_the_results": {"notes": ["By their coarse meshes of k-points, the list's energies can be several meV off.", "The sites' moments are cancelled by an opposed spin that is spread over the other atoms and between them.", "This is the lowest state found from 14 collinear starts. The list's distances and energies, per Fe, are from rougher runs with fewer k-points, on the structure relaxed from parallel spins. Some spins of a parallel start turned over by themselves, so there is no relaxed parallel state to compare with. The list leaves out the state without moments, which lies at +14.5."]}}